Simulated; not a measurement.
{"formula": "HfV2Ni4As4", "space_group": "Pm", "property": "orbital make-up of the electronic states", "method": {"name": "r²SCAN, with Löwdin's projections of the states", "program": "our DFT code", "known_error": "In our tests on 61 crystals, our DFT code and VASP agreed within 0.05 eV on a centre and 1 point on a share nine times in ten, but another choice of orbitals often changes a share by 10 to 60% of itself, and typically moves a centre by 0.1 eV, or by 0.3 for an early metal's d and 0.7 for a metal's p."}, "notes": ["Our DFT code projects the states on free atoms' orbitals, made orthogonal by Löwdin's method, and our own script averages over energy, so counts and shares are approximate.", "A shell's centre is the mean energy of the middle 80% of its filled states, over all its element's atoms, and its marks are the means around their 10% and 90% points. Its count includes its share of the bonds, so a formally empty shell has one too.", "Energies are from the Fermi level, and states are counted down to −12 eV, or −17 for Hf 5d, V 3d, As 4s and As 4p. A shell may have gaps between its marks, so its centre is a mean and needn't be a level. Weight in a distant band can pull a mark far out, and the centre too.", "Densities of states are of both spins, and are converged to about 5%, except beside narrow peaks and in dips. Those at the Fermi level are averaged over about 0.1 eV, so beside a steep edge they take in its tail.", "The rest of the states lies in shells that aren't named, such as most elements' outer s, or in no orbital, as between the atoms. Most metals' empty p shells aren't projected on, so their neighbours' counts and shares take in part of that weight.", "These states are calculated without spin–orbit coupling, which would split Hf 5d.", "The remaining notes are on the crystal's structure and ground state.", "r²SCAN can give a metal moments that are too large, or that the real one lacks, and can choose the wrong order."], "structure": {"cell": {"a": 6.105, "b": 3.742, "c": 7.026, "beta": 90.55}, "sites": [["Hf", "1a", 0, 0, 0], ["V", "1b", 0.064, 0.5, 0.3694], ["V", "1b", 0.5455, 0.5, 0.497], ["Ni", "1a", 0.3707, 0, 0.2488], ["Ni", "1a", 0.8879, 0, 0.6259], ["Ni", "1b", 0.156, 0.5, 0.7414], ["Ni", "1b", 0.6834, 0.5, 0.1232], ["As", "1a", 0.2762, 0, 0.576], ["As", "1a", 0.759, 0, 0.3174], ["As", "1b", 0.3087, 0.5, 0.0594], ["As", "1b", 0.7546, 0.5, 0.7964]], "relaxed_in": "r²SCAN", "starting_structure": "a calculated one from the Open Quantum Materials Database"}, "values": {"filled_shells": {"Hf 5d": {"electrons_per_atom": 3.2, "centre_eV": -3.42, "lower_mark_eV": null, "upper_mark_eV": -0.8}, "V 3d": {"electrons_per_atom": 4.0, "centre_eV": -1.91, "lower_mark_eV": -5.2, "upper_mark_eV": -0.4}, "Ni 3d": {"electrons_per_atom": 8.9, "centre_eV": -2.39, "lower_mark_eV": -4.3, "upper_mark_eV": -1.1}, "As 4s": {"electrons_per_atom": 1.6, "centre_eV": -12.36, "lower_mark_eV": -13.3, "upper_mark_eV": -8.4}, "As 4p": {"electrons_per_atom": 3.8, "centre_eV": -4.61, "lower_mark_eV": -6.7, "upper_mark_eV": -1.6}}, "states_at_the_fermi_level_per_eV_per_atom": 0.34, "mean_states_per_eV_per_atom_in_ranges_from_the_fermi_level": {"−1.5 to 0 eV": 0.76, "−0.3 to 0 eV": 0.49, "0 to 0.3 eV": 0.39, "0 to 1.5 eV": 0.59}, "shares_at_the_fermi_level_percent": {"V 3d": 39, "Ni 3d": 30, "As 4p": 15, "Hf 5d": 11, "As 4s": 1, "the rest": 4}, "states_at_the_fermi_level_per_eV_per_atom_of_its_element": {"Hf 5d": 0.42, "V 3d": 0.73, "Ni 3d": 0.29, "As 4s": 0.013, "As 4p": 0.14}}, "ground_state": {"method": "r²SCAN", "program": "our DFT code", "energy_above_hull_meV_per_atom": 0, "magnetic_order": "antiferromagnetic"}, "notes_on_the_results": {"notes": ["Part of Hf 5d lies far down, among the s bands, which pull its lower mark down to −9.0 eV, so that isn't given as a value.", "Within 1.5 eV of the Fermi level the density of states, per eV and atom and averaged over about 0.1 eV, is highest (1.17) at −1.00 eV. Within 1.5 eV of the Fermi level it is lowest (0.34) at the Fermi level."]}, "run_times": {"this_property": ["Our DFT code, r²SCAN single point with density of states (22 atoms, 6×6×6 k-mesh, 1,100-point k-mesh for the density of states, spin-polarised): 7.6 min on 16 vCPUs (AMD EPYC)."]}}